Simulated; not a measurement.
{"formula": "K2CrCl5·H2O", "space_group": "Pnma", "property": "band gap and magnetic moments under pressure", "method": {"name": "r²SCAN+U (U = 1 eV on Cr), from cells of slightly less and more volume with the shape and atoms relaxed, at 0 K", "program": "dft", "known_error": "In our tests of r²SCAN on nine mostly stiff crystals without moments, the gap's dE/d ln V was on average 1.0 eV from the measured one and its dE/dP 7 meV per GPa, though a soft crystal's error per GPa can be many times that, and those tests say nothing of a magnet's slopes."}, "notes": ["The remaining notes are on the crystal's structure and ground state.", "In our tests on five chlorides and bromides, the gap in r²SCAN with a U was up to 1.5 eV too narrow.", "r²SCAN+U can choose the wrong magnetic order, or give one to a crystal that really has none."], "caution": "Some of these results are doubtful; see the notes after them.", "values": {"gap_slope_with_pressure_meV_per_GPa": -51.9, "gap_slope_with_log_volume_eV": 0.82, "least_direct_gap_slope_with_log_volume_eV": 0.5, "log_moment_slope_with_log_volume": 0.05, "hydrostatic_bulk_modulus_GPa": 15.8}, "structure": {"cell": {"a": 13.546, "b": 9.243, "c": 7.419}, "sites": [["K", "8d", 0.1522, 0.0016, 0.1254], ["Cr", "4c", 0.3948, 0.25, 0.1938], ["O", "4c", 0.0199, 0.25, 0.4519], ["H", "8d", 0.0371, 0.1647, 0.5235], ["Cl", "4c", 0.2521, 0.25, 0.3713], ["Cl", "4c", 0.2993, 0.25, 0.9267], ["Cl", "4c", 0.492, 0.25, 0.4599], ["Cl", "8d", 0.1001, 0.0047, 0.6937]], "relaxed_in": "r²SCAN+U (U = 1 eV on Cr)", "starting_structure": "a calculated one from the Materials Project"}, "ground_state": {"method": "r²SCAN+U", "program": "dft", "energy_above_hull_meV_per_atom": 0, "band_gap_eV": 3.12, "magnetic_order": "antiferromagnetic"}, "notes_on_the_results": {"notes": ["With 2% less and more volume (steps of 0.02 in ln V), and the shape and atoms relaxed, in the same magnetic order, the pressure changes by +0.33 and −0.31 GPa, which is a bulk modulus of 15.8 GPa. Each 1% of volume changes a by 0.31%, b by −0.02% and c by 0.72%.", "The r²SCAN+U gap changes by −17 meV when squeezed and by +15 meV when stretched, so dE/d ln V is 0.82 eV and dE/dP is −51.9 meV per GPa.", "The least direct gap changes by −11 meV when squeezed and by +10 meV when stretched, so its dE/d ln V is 0.50 eV and its dE/dP is −31.8 meV per GPa.", "The integral of the spin density's size, which is 0.31 μB per atom, changes by −0.10% when squeezed and by +0.10% when stretched, so d ln m/d ln V is 0.05.", "A slope of under 1 eV in the volume is within the method's error, so even its sign is unsure."]}, "run_times": {"this_property": ["r²SCAN+U relaxation in a fixed cell, 8 runs (44 atoms, 48 k-points, spin-polarised): from 52 s (2 steps) to 4.6 min (5 steps) on 16 vCPUs, summing to 23 min.", "r²SCAN+U single point with band energies, 3 runs (44 atoms, 48 k-points, bands at 19 k-points, spin-polarised): 38 s to 1.7 min each on 16 vCPUs, summing to 3.7 min.", "Together these used 7.1 vCPU-hours."]}}